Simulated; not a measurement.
{"formula": "Zn3Ga7", "space_group": "C2/m", "property": "plasma frequency and Fermi velocity", "method": {"name": "r²SCAN", "program": "The DFT code and BoltzTraP2 26.3.1", "known_error": "In our tests on 28 metals, its plasma frequencies missed the measured ones by 13% in the median and were mostly too high, most of all in the magnets Fe and FeSn, at 1.7 and 2.6 times the measured."}, "notes": ["BoltzTraP2 interpolated the bands from 16966 irreducible k-points. The sums over the Fermi surface are at 300 K, without spin–orbit coupling. The plasma frequency is Drude's, unscreened. All electrons are taken to have one mean free path λ, which isn't calculated. Correlations that make electrons heavier are left out."], "values": {"plasma_frequency_eV": 10.39, "rms_fermi_velocity_1e5_m_per_s": 14.7, "resistivity_times_mean_free_path_1e-16_ohm_m2": 7.01, "lowest_plasma_frequency_eV": 10.06, "highest_plasma_frequency_eV": 10.64, "resistivity_times_mean_free_path_along_best_axis_1e-16_ohm_m2": 6.75, "resistivity_times_mean_free_path_along_worst_axis_1e-16_ohm_m2": 7.44}, "structure": {"cell": {"a": 14.97, "b": 4.026, "c": 5.647, "beta": 101.49}, "sites": [["Zn", "2a", 0, 0, 0], ["Zn", "4i", 0.2037, 0, 0.5992], ["Ga", "2c", 0, 0, 0.5], ["Ga", "4i", 0.201, 0, 0.1031], ["Ga", "4i", 0.3972, 0, 0.696], ["Ga", "4i", 0.4013, 0, 0.1996]], "relaxed_in": "r²SCAN", "starting_structure": "a calculated one from the Alexandria database"}, "ground_state": {"method": "r²SCAN", "program": "dft", "energy_above_hull_meV_per_atom": 124, "magnetic_order": "none"}, "notes_on_the_results": {"notes": ["The plasma frequency is 10.64 eV along c, 10.46 along b and 10.06 normal to the bc plane, with a root mean square of 10.39. On their own k-mesh, these sums have 0.32 states per eV and atom at the Fermi level.", "The resistivity times λ is 6.75 × 10⁻¹⁶ Ω m² at 6° from c, 6.88 along b and 7.44 at 6° from the normal to the bc plane, with a harmonic mean of 7.01."]}, "run_times": {"this_property": ["r²SCAN single point with band energies, 30 runs (10 atoms, 280 k-points): from 10 s (bands at 148 k-points) to 36 s (bands at 1,305 k-points) on 16 vCPUs (AMD EPYC), summing to 13 min.", "BoltzTraP2, band interpolation and Boltzmann transport, 4 runs (10 atoms): from 14 s (7 bands, 148 irreducible k-points) to 47 s (9 bands, 2,731 irreducible k-points) on 4 vCPUs, summing to 1.7 min.", "BoltzTraP2, band interpolation and Boltzmann transport, 2 runs (10 atoms, 9 bands): 2.6 min (7,641 irreducible k-points) and 14 min (16,966 irreducible k-points) on 32 vCPUs (AMD EPYC).", "Together these used 13 vCPU-hours."]}}